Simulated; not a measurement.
{"formula": "Hf3ZrCo4", "space_group": "R-3m", "property": "orbital make-up of the electronic states", "method": {"name": "r²SCAN, with Löwdin's projections of the states", "program": "our DFT code", "known_error": "In our tests on 61 crystals, our DFT code and VASP agreed within 0.05 eV on a centre and 1 point on a share nine times in ten, but another choice of orbitals often changes a share by 10 to 60% of itself, and typically moves a centre by 0.1 eV, or by 0.3 for an early metal's d and 0.7 for a metal's p."}, "notes": ["Our DFT code projects the states on free atoms' orbitals, made orthogonal by Löwdin's method, and our own script averages over energy, so counts and shares are approximate.", "A shell's centre is the mean energy of the middle 80% of its filled states, over all its element's atoms, and its marks are the means around their 10% and 90% points. Its count includes its share of the bonds, so a formally empty shell has one too.", "Energies are from the Fermi level, and states are counted down to −12 eV, or −17 for Hf 5d and Zr 4d. A shell may have gaps between its marks, so its centre is a mean and needn't be a level. Weight in a distant band can pull a mark far out, and the centre too.", "Densities of states are of both spins, and are converged to about 5%, except beside narrow peaks and in dips. Those at the Fermi level are averaged over about 0.1 eV, so beside a steep edge they take in its tail.", "The rest of the states lies in shells that aren't named, such as most elements' outer s, or in no orbital, as between the atoms. Most metals' empty p shells aren't projected on, so their neighbours' counts and shares take in part of that weight.", "These states are calculated without spin–orbit coupling, which would split Hf 5d.", "The remaining notes are on the crystal's structure and ground state.", "r²SCAN puts the magnetic metals Cr, Fe and Co too low in energy beside many of their compounds, so one that has been made can seem unstable, most of all where that element is among its competing phases.", "r²SCAN can give a metal moments that are too large, or that the real one lacks, and can choose the wrong order."], "structure": {"cell": {"a": 4.493, "c": 22.047}, "sites": [["Hf", "3a", 0, 0, 0], ["Hf", "6c", 0, 0, 0.2506], ["Zr", "3b", 0, 0, 0.5], ["Co", "6c", 0, 0, 0.1243], ["Co", "6c", 0, 0, 0.3744]], "relaxed_in": "r²SCAN", "starting_structure": "a calculated one from the Alexandria database"}, "values": {"filled_shells": {"Hf 5d": {"electrons_per_atom": 3.2, "centre_eV": -2.6, "lower_mark_eV": -4.5, "upper_mark_eV": -0.8}, "Zr 4d": {"electrons_per_atom": 3.2, "centre_eV": -2.54, "lower_mark_eV": -4.4, "upper_mark_eV": -0.7}, "Co 3d": {"electrons_per_atom": 7.7, "centre_eV": -2.51, "lower_mark_eV": -3.9, "upper_mark_eV": -1.4}}, "states_at_the_fermi_level_per_eV_per_atom": 0.4, "mean_states_per_eV_per_atom_in_ranges_from_the_fermi_level": {"−1.5 to 0 eV": 0.7, "−0.3 to 0 eV": 0.39, "0 to 0.3 eV": 0.47, "0 to 1.5 eV": 0.87}, "shares_at_the_fermi_level_percent": {"Hf 5d": 43, "Co 3d": 18, "Zr 4d": 17, "the rest": 21}, "states_at_the_fermi_level_per_eV_per_atom_of_its_element": {"Hf 5d": 0.46, "Zr 4d": 0.55, "Co 3d": 0.15}}, "ground_state": {"method": "r²SCAN", "program": "our DFT code", "energy_above_hull_meV_per_atom": 2, "magnetic_order": "ferromagnetic"}, "notes_on_the_results": {"notes": ["Within 1.5 eV of the Fermi level the density of states, per eV and atom and averaged over about 0.1 eV, is highest (2.09) at the lower end of that range. Within 1.5 eV of the Fermi level it is lowest (0.38) at −0.05 eV."]}, "run_times": {"this_property": ["Our DFT code, r²SCAN single point with density of states (8 atoms, 9×9×9 k-mesh, 17×17×17 k-mesh for the density of states, spin-polarised): 72 s on 16 vCPUs (AMD EPYC)."]}}